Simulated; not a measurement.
{"formula": "Ag2BiSnSe4", "space_group": "R3m", "property": "electric field gradients and quadrupole couplings", "method": {"name": "r²SCAN", "program": "dft", "known_error": "In our tests on 74 crystals, 83 quadrupole couplings of various elements lay typically 10% from the measured ones, and within 25% four times in five, though small ones can be far off."}, "notes": ["The gradients are for atoms at rest. Vzz is the tensor's principal value of largest size. A coupling is the size of eQVzz/h, for the isotope's tabulated quadrupole moment Q (Stone, IAEA, INDC(NDS)-0833, 2021, and for Bi arXiv:2503.19488). A site's number counts its element's sites in the structure's order. The gradients are calculated with harder PAW data than usual, which can change the gradients at elements other than Bi by about a tenth.", "Spin–orbit coupling is left out, which can move the gradients at and beside Bi and Sn. In our tests it moved some heavy elements' by next to nothing, and Bi's in Bi₂Se₃ by over half."], "structure": {"cell": {"a": 4.109, "c": 40.212}, "sites": [["Ag", "3a", 0, 0, 0], ["Ag", "3a", 0, 0, 0.2665], ["Bi", "3a", 0, 0, 0.512], ["Sn", "3a", 0, 0, 0.7503], ["Se", "3a", 0, 0, 0.1332], ["Se", "3a", 0, 0, 0.3783], ["Se", "3a", 0, 0, 0.6331], ["Se", "3a", 0, 0, 0.8877]], "relaxed_in": "r²SCAN", "starting_structure": "a calculated one from the Alexandria database"}, "values": {"sites": {"Ag1": {"Vzz_1e21_V_per_m2": 1.79, "asymmetry": 0.0}, "Ag2": {"Vzz_1e21_V_per_m2": 1.96, "asymmetry": 0.0}, "Bi": {"Vzz_1e21_V_per_m2": 5.59, "asymmetry": 0.0, "Vzz_axis": "along c", "isotope": "209Bi", "quadrupole_coupling_size_MHz": 57.0, "highest_NQR_line_MHz": 9.51}, "Sn": {"Vzz_1e21_V_per_m2": 1.08, "asymmetry": 0.0}, "Se1": {"Vzz_1e21_V_per_m2": 6.28, "asymmetry": 0.0}, "Se2": {"Vzz_1e21_V_per_m2": 1.06, "asymmetry": 0.0}, "Se3": {"Vzz_1e21_V_per_m2": -15.4, "asymmetry": 0.0}, "Se4": {"Vzz_1e21_V_per_m2": 2.89, "asymmetry": 0.0}}}, "ground_state": {"method": "r²SCAN", "program": "dft", "energy_above_hull_meV_per_atom": 72, "magnetic_order": "none"}, "notes_on_the_results": {"notes": ["By Löwdin's projections, Bi's p orbital along the axis of Vzz holds 0.77 electrons, and the two across it 0.80 each on average. These counts move charge from anions to cations, so they compare only between sites with like neighbours, and to about 0.03 electron. In our tests an imbalance of under 0.2 electron followed the gradient poorly.", "At Ag1, Ag2, Sn, Se1, Se2, Se3 and Se4, a coarser mesh of k-points may change the gradient by up to a quarter, or by 0.04 × 10²¹ V/m² where it is small."]}, "run_times": {"this_property": ["r²SCAN single point with electric field gradients, 2 runs (8 atoms, 800 eV cutoff): 43 s (1,024 k-points) and 72 s (2,000 k-points) on 16 vCPUs (AMD EPYC).", "r²SCAN single point (8 atoms, 432 k-points): 31 s on 4 vCPUs (AMD EPYC).", "Together these used 33 vCPU-minutes."]}}